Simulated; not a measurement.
{"formula": "IrAs2", "space_group": "P2_1/c", "property": "lattice thermal conductivity", "of": {"temperature_K": 300}, "method": {"name": "the phonons' Boltzmann equation with three-phonon, four-phonon and isotope scattering, and wave-like tunnelling between branches, on forces from r²SCAN", "program": "The DFT code, phono3py 4.13 and FourPhonon 1.3, with our own scripts for the force constants", "known_error": "In our test of r²SCAN near 300 K on 44 crystals that are bonded in three dimensions, it lay typically 13% above single crystals' measured values and 50% above polycrystals', and one in ten was off by a factor of 2."}, "notes": ["The conductivity is a mean over directions, for the perfect lattice as it is at 0 K, whether or not that survives to this temperature.", "The force constants were fitted to the forces in 118 randomly displaced supercells, with Born charges found by perturbation theory with r²SCAN.", "The strongest bonds set the cubic forces' share, which says little of a loosely held atom.", "The carriers' medians are weighted by the heat that each mode carries, and that of the free path needn't be the product of the other two. These medians follow whichever modes still carry the heat, so more scattering can raise them.", "Branches are counted from the lowest at each wavevector.", "The phonons' mesh has 729 wavevectors, and a listed mode's share of the heat is that of all its equivalent wavevectors together. The modes nearest Γ also stand for the longer waves that the mesh misses, so their shares, and those of the lowest frequencies, depend on the mesh.", "The grains' walls are taken to scatter every phonon. The values by axis within one grain have the bulk crystal's tunnelling.", "An element's sites are numbered in the order in which the structure lists them.", "Wavevectors q are in the reciprocal axes of the conventional cell.", "The values leave out spin–orbit coupling."], "values": {"conductivity_W_per_m_K": 30, "conductivity_by_axis_W_per_m_K": {"a": 28, "b": 31, "c": 31}, "principal_conductivities_W_per_m_K": [28, 31, 31], "isotopically_pure_conductivity_W_per_m_K": 30, "conductivity_in_100_nm_grains_W_per_m_K": 13, "conductivity_by_axis_within_one_100_nm_grain_W_per_m_K": {"a": 12, "b": 14, "c": 13}, "frequency_below_which_heat_is_carried_in_100_nm_grains_cm-1": {"50%": 98, "90%": 173}, "percent_of_heat_by_the_lowest_three_branches_in_100_nm_grains": 56, "lattice_thermal_diffusivity_mm2_per_s": 14, "isochoric_heat_capacity_MJ_per_m3_K": 2.16, "heat_carriers": {"median_free_path_nm": 140, "median_speed_km_per_s": 2.8, "median_lifetime_ps": 43, "percent_of_heat_capacity_that_carries_half_the_heat": 1.7}, "frequency_below_which_heat_is_carried_cm-1": {"50%": 71, "90%": 142}, "percent_of_heat_by_frequency_cm-1": {"0 to 20": 5, "20 to 40": 18, "40 to 60": 17, "60 to 80": 17, "80 to 100": 15, "100 to 120": 9, "120 to 140": 7, "140 to 160": 4, "160 to 180": 2, "over 180": 4}, "percent_of_heat_by_branch": {"1": 30, "2": 22, "3": 24, "4": 4, "5": 3, "6": 2, "7 to 36": 15}, "modes_that_carry_the_most_heat": [{"branch": 3, "at": "q = (1/9, 0, −1/9)", "equivalent_wavevectors": 2, "frequency_cm-1": 38, "speed_km_per_s": 5.1, "lifetime_ps": 240, "percent_of_heat": 2.1}, {"branch": 3, "at": "q = (0, 0, 1/9)", "equivalent_wavevectors": 2, "frequency_cm-1": 36, "speed_km_per_s": 5.5, "lifetime_ps": 170, "percent_of_heat": 1.7}, {"branch": 3, "at": "q = (0, 1/9, 0)", "equivalent_wavevectors": 2, "frequency_cm-1": 36, "speed_km_per_s": 5.8, "lifetime_ps": 160, "percent_of_heat": 1.7}, {"branch": 3, "at": "q = (1/9, 0, 0)", "equivalent_wavevectors": 2, "frequency_cm-1": 36, "speed_km_per_s": 5.3, "lifetime_ps": 170, "percent_of_heat": 1.5}, {"branch": 1, "at": "q = (0, 1/9, 0)", "equivalent_wavevectors": 2, "frequency_cm-1": 17, "speed_km_per_s": 2.7, "lifetime_ps": 600, "percent_of_heat": 1.4}, {"branch": 2, "at": "q = (1/9, 1/9, −1/9)", "equivalent_wavevectors": 4, "frequency_cm-1": 32, "speed_km_per_s": 3.3, "lifetime_ps": 220, "percent_of_heat": 1.3}, {"branch": 1, "at": "q = (1/9, 0, 0)", "equivalent_wavevectors": 2, "frequency_cm-1": 18, "speed_km_per_s": 2.8, "lifetime_ps": 510, "percent_of_heat": 1.3}, {"branch": 3, "at": "q = (1/9, 1/9, 0)", "equivalent_wavevectors": 4, "frequency_cm-1": 47, "speed_km_per_s": 5.2, "lifetime_ps": 85, "percent_of_heat": 1.3}], "heat_capacity_weighted_anharmonic_linewidth_percent_of_frequency": 0.22, "cubic_forces_at_classical_thermal_displacements_percent_of_harmonic": 11, "four_phonon_percent_of_heat_carrying_phonons_scattering": 2, "tunnelling_percent_of_conductivity": 0}, "structure": {"cell": {"a": 6.09, "b": 6.097, "c": 6.189, "beta": 112.89}, "sites": [["Ir", "4e", 0.2275, 0.0004, 0.2085], ["As", "4e", 0.1616, 0.1291, 0.8161], ["As", "4e", 0.3456, 0.6256, 0.1265]], "relaxed_in": "r²SCAN", "starting_structure": "a measured one from the Crystallography Open Database"}, "ground_state": {"method": "r²SCAN", "program": "dft", "energy_above_hull_meV_per_atom": 0, "magnetic_order": "none"}, "notes_on_the_results": {"notes": ["The direction of the lowest principal value lies 2° from the normal to b and c.", "The conductivity would be 3% higher without four-phonon scattering, and 1% lower in the relaxation-time approximation.", "Our own correction for the longest sound waves, which phono3py's mesh samples poorly, gives 10% of the conductivity.", "By the fitted force constants, the lowest optical mode at Γ is 104 cm⁻¹, moving the atoms mostly along a, with 54% of its kinetic energy on Ir and 46% on As (25% on As1 and 21% on As2); and the lowest mode of the waves that double the cell, at q = (1/2, 0, 0), is 68 cm⁻¹, moving the atoms mostly along c, with 57% of its kinetic energy on Ir and 43% on As (25% on As1 and 18% on As2).", "A separate calculation of its harmonic spectrum, by frozen waves, found no imaginary mode at its own wavevectors.", "The remaining notes are on the crystal's structure and ground state.", "At its size, the gap in r²SCAN is typically 20 to 40% too narrow, by our tests, and can be under half the real one."]}, "run_times": {"this_property": ["Drawing of randomly displaced supercells: 2 s on 4 vCPUs (AMD EPYC).", "r²SCAN single point, 88 runs: from 11 s (48 atoms, 2×2×2 k-mesh) to 45 s (60 atoms, 6 k-points) on 16 vCPUs, summing to 32 min.", "r²SCAN single point, 34 runs: from 34 s (36 atoms, 9 k-points) to 71 s (36 atoms, 12 k-points) on 4 vCPUs (AMD EPYC), summing to 30 min.", "r²SCAN DFPT permittivity and Born charges with their ground state (12 atoms, 5×5×5 k-mesh, 8×8×8 k-mesh for the density and further k-points of its own for the field's response): 3.7 min on 16 vCPUs (AMD EPYC).", "phono3py and FourPhonon, phonon Boltzmann transport with three-phonon scattering and randomly sampled four-phonon processes, after a fit of force constants to given forces (12 atoms, 729 three-phonon q-points): 7.8 min on 16 vCPUs (Intel Xeon).", "Together these used 14 vCPU-hours."]}}